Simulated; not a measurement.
{"formula": "LiUO3", "space_group": "R3c", "property": "refractive index and optical absorption", "method": {"name": "r²SCAN+U by independent particles, moved to HSE06's gap, without excitons, local fields, phonons or spin–orbit coupling", "program": "dft", "known_error": "We have no test on magnets, and in our tests on 54 other crystals with direct gaps over 1.2 eV, it missed the refractive index measured below the gap by 3% on average."}, "notes": ["Spin–orbit coupling, which is left out, splits a partly filled f shell, and may change the gap and this spectrum markedly.", "The onsets share the error of HSE06's gap. We have no test on such magnets, and in our tests on four magnetic dioxides of actinides HSE06 missed the measured gap by 0.3 eV on average.", "The remaining notes are on the crystal's structure and ground state.", "The ground state's moments on uranium are the spins alone, without the orbital moments that spin–orbit coupling brings. The real moments on uranium, and their order, may be quite different, or they may vanish.", "In our tests on UO₂, CeO₂ and CeF₃, the gap in r²SCAN+U was about 1 to 3 eV too narrow (against the measured gaps in Chen and Kaltsoyannis, J. Phys. Chem. C 126, 11426, 2022; Lukens et al., Chemical Science, 2023; and Itoh et al., Journal of Luminescence, 2009).", "With spin–orbit coupling a gap in r²SCAN+U is usually too narrow, so it needn't be nearer the real one than the gap without.", "r²SCAN+U can choose the wrong magnetic order, or give one to a crystal that really has none."], "caution": "Some of these results are doubtful; see the notes after them.", "values": {"refractive_index_at_long_wavelengths": 2.06, "electronic_permittivity": 4.23, "refractive_index_at_589_nm": 2.11, "refractive_index_at_589_nm_by_polarisation": {"across c": 2.1, "along c": 2.13}, "birefringence_at_long_wavelengths": 0.033, "birefringence_at_589_nm": 0.037, "abbe_number": 29, "onset_of_direct_absorption_at_1_per_μm_eV": 4.08, "onset_above_band_gap_eV": 0.36, "onset_of_direct_absorption_at_10_per_μm_eV": 5.17, "direct_absorption_at_589_nm_per_μm": 0, "efficiency_of_an_ideal_solar_cell_0.5_μm_thick_by_direct_absorption_percent": 0.1}, "structure": {"cell": {"a": 5.431, "c": 15.048}, "sites": [["Li", "6a", 0, 0, 0], ["U", "6a", 0, 0, 0.2333], ["O", "18b", 0.0241, 0.3414, 0.3136]], "relaxed_in": "r²SCAN+U (U = 1 eV on uranium)", "starting_structure": "a calculated one from the Materials Project"}, "ground_state": {"method": "r²SCAN+U", "program": "dft", "energy_above_hull_meV_per_atom": 0, "magnetic_order": "antiferromagnetic"}, "notes_on_the_results": {"notes": ["Every transition is moved up by 1.34 eV, which makes the least direct gap 3.73 eV, as in HSE06. That is also its band gap, to within 0.02 eV.", "The transition across r²SCAN+U's least direct gap, at Γ, is forbidden or nearly so: its Kane energy 2|p|²/m is under 0.01 eV. No transition at that point up to 3.0 eV higher has a mean Kane energy of 1 eV.", "Direct absorption that is under 1 per μm, but can still matter in a thick piece, begins at the least direct gap of 3.73 eV.", "Some polarisation reaches 1 per μm at 3.92 eV, but from 4.31 to 4.90 eV none does, and only at 4.94 eV do they all. By axis, it is first reached at 3.92 eV across c and 4.94 eV along c. In between, the strongest absorption falls back to 0.31 per μm, at 4.83 eV.", "Up to 11 eV, the mean ε₂, smoothed, has peaks of 4.8 at 6.1 eV, 6.0 at 7.9 eV and 5.0 at 10.5 eV.", "In a magnet one shift for all transitions is crude, and those within an ion's own shell, which colour many such crystals, are missing. With uranium, spin–orbit coupling could lower the edge by as much as 1.2 eV. If p, d or f levels of uranium form a band edge, spin–orbit coupling mixes them, which can brighten a weak or forbidden transition, though not one that parity forbids, and can shrink the spread between polarisations. r²SCAN+U misplaces the f levels of uranium, so the transitions from or to them are unreliable.", "A weaker band lies below the main absorption, and the onset at 1 per μm may be either's."]}, "run_times": {"this_property": ["HSE06 single point, 2 runs (10 atoms, 4×4×4 k-mesh, spin-polarised): 36 to 46 s each on 16 vCPUs (AMD EPYC).", "PBEsol+U single point, 2 runs (10 atoms, 25 k-points, spin-polarised): 3 to 6 s each on 4 vCPUs (AMD EPYC).", "PBEsol+U search for the lowest filling of the orbitals (10 atoms, 25 k-points, spin-polarised, light settings): 7 s on 4 vCPUs (AMD EPYC).", "r²SCAN+U single point with independent-particle optics, 2 runs (10 atoms, 7×7×7 k-mesh, spin-polarised): 27 s (1 k-point for the optics, 39 empty bands) and 4.8 min (53 empty bands) on 16 vCPUs.", "Together these used 1.8 vCPU-hours."]}}